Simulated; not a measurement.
{"formula": "Nb2MoO8", "space_group": "P1", "property": "point defect", "of": {"defect": "Ti on Nb's site", "site": ["Nb", "1a", 0, 0, 0]}, "method": {"name": "r²SCAN supercell at one k-point, searched from several starting structures in PBEsol, relaxed in VASP, given its energies by single points in our DFT code, corrected for its size, and set against HSE06's band edges", "program": "VASP 6.6.1 for the supercells' structures, with our DFT code for their energies, our DFT code for the band edges and the permittivity, and pydefect 0.10.1 for the correction", "known_error": "Twenty-four acceptors' levels were 0.26 eV from measured ones on average, and mostly too deep; formation energies were 0.5 eV off for Schottky and Frenkel pairs, nearly all in halides, and a like calculation of neutral oxygen vacancies was 0.8 eV off. All those tests but the oxygen vacancies' had VASP's energies for the supercells, and not our DFT code's. The cells weren't relaxed again in our DFT code, which would usually change the energies only slightly."}, "notes": ["The remaining notes are on the crystal's structure and ground state.", "The gap in r²SCAN is typically 20 to 30% too narrow, by our tests."], "caution": "Some of these results are doubtful; see the notes after them.", "structure": {"cell": {"a": 3.855, "b": 3.982, "c": 10.274, "alpha": 89.59, "beta": 79.19, "gamma": 89.85}, "sites": [["Nb", "1a", 0, 0, 0], ["Nb", "1a", 0.3686, 0.1323, 0.2625], ["Mo", "1a", 0.2764, 0.1532, 0.6317], ["O", "1a", 0.1059, 0.0658, 0.8135], ["O", "1a", 0.238, 0.5828, 0.6315], ["O", "1a", 0.2877, 0.0742, 0.4492], ["O", "1a", 0.3681, 0.5784, 0.2603], ["O", "1a", 0.4761, 0.0607, 0.0486], ["O", "1a", 0.7226, 0.0939, 0.6315], ["O", "1a", 0.8936, 0.072, 0.2135], ["O", "1a", 0.9983, 0.5542, 0.0014]], "relaxed_in": "r²SCAN", "starting_structure": "a calculated one from the Alexandria database"}, "values": {"host_band_gap_eV": 3.29, "stable_charges": null, "transition_levels": [{"charges": "+2/+1", "above_valence_band_eV": null, "below_conduction_band_eV": null}, {"charges": "+1/-1", "above_valence_band_eV": null, "below_conduction_band_eV": null}], "formation_energy_with_fermi_level_at_valence_band_top_eV": {"+2": -1.01, "+1": null, "-1": 2.82}, "formation_energy_with_fermi_level_in_mid_gap_eV": null, "growth_for_these_energies": {"favours_the_defect": "most", "chemical_potentials_from_elements_at_0_K_eV": {"Ti": -7.78, "Nb": -7.4}, "in_equilibrium_with": ["the phases into which the crystal would decompose, in its place", "O₂ gas at 1000 K and 1 bar", "solid MoO₃ from the Materials Project", "solid Nb₁₂MoO₃₃ (structure by analogy)", "solid TiO₂ from the Materials Project"]}, "unpaired_electrons": {"+2": 1, "+1": 0, "-1": 0}}, "ground_state": {"method": "r²SCAN", "program": "our DFT code", "energy_above_hull_meV_per_atom": 14, "magnetic_order": "none"}, "notes_on_the_results": {"notes": ["Charges from +3 to −1 were calculated, in a supercell of 88 atoms whose images lie 11.1 Å apart. There, at one mean-value k-point, away from Γ, VASP relaxed 20 defect structures with PBEsol, and then, with r²SCAN, the best at each charge that the defect held. A relaxation stops, often at its first step in the second functional, once it is predicted to gain under 4 meV more in the first or 8 meV in the second, and that gain is counted. One that runs out of steps may have up to 50 meV left. The size correction (after Kumagai and Oba) uses a static permittivity of 11 to 36 by axis. Of two sites it is on the one that is lowest at a charge of −1, by 0.00 eV in PBEsol. Its other charges were started only there, and on another site its levels may differ.", "Aligned by the mean electrostatic potential, HSE06's valence-band top lies 0.69 eV below r²SCAN's, and its conduction-band bottom 0.30 eV above r²SCAN's, whose gap is 2.30 eV with the supercell's settings. Unless it is said below, a deep level stays put while those edges move, so its depth changes by that edge's shift.", "The formation energies and levels are from single points in our DFT code with r²SCAN, at the same k-point, on the structures that VASP relaxed: the perfect cell's and the defect's at charges of +3, +2, +1, 0 and −1, and also as the trapped hole distorts it. The elements' energies are our DFT code's too, as the chemical potentials are. The structures, the spins, the orbitals that decide which states count and the relaxation that follows a capture are VASP's. So are r²SCAN's own gap and band edges above.", "At a charge of −1, it has 4 O at 1.72 to 2.00 Å, where Nb had 4 O at 1.78 to 2.01 Å. At a charge of +2, with one unpaired electron and 90% of the atoms' spin on two O, it has 6 O at 1.76 to 2.10 Å, where Nb had 4 O at 1.78 to 2.01 Å, and lies 0.6 Å off the site, and one O atom has moved 1.4 Å off its site, and two O have formed a bond of 1.34 Å.", "These energies put the crystal 14 meV per atom above its competing phases of other formulas, which is within the functional's error, so it is taken as level with them, which narrows the chemical potentials' range or fixes them.", "The following capture's numbers are only for information, and aren't settled, since one of its two states is never stable. At a charge of 0 the defect can capture an electron from the conduction-band bottom, which frees 2.49 eV. The atoms then move, by 2.1 amu^½ Å in mass-weighted distance, and give 1.10 eV to phonons, so the emission peaks at 1.39 eV. Of that relaxation, 0.29 eV is the correction for the cell's size, mostly for the ions' polarisation beyond it. The motion and its forces are only those within the cell. By the forces that set off that motion, the phonons' mean energy is 65 meV, and so the Huang–Rhys factor is 17. That makes the band 0.63 eV wide at half its height in the cold, and 0.68 eV at 300 K. The two states' parabolas cross 0.44 eV up, which is the classical barrier to capture without light. Any error in HSE06's gap passes into these energies. This capture is at the level (0/−1), 0.80 eV above the valence-band top and 2.49 eV below the conduction-band bottom. That isn't among the levels above, since the state at a charge of 0 misses being stable by 0.47 eV where it comes nearest. In that state the hole traps itself. 67% of its orbital is on one O, with 15% in all on two more O nearby. The first O's bond to Ti, of 1.72 Å, lengthens by 0.14 Å, and its bond to Nb, of 2.16 Å, lengthens by 0.13 Å.", "Where Ti has a partly filled d or f shell, its levels are less sure, since r²SCAN misplaces such a shell. At a charge of +3 a state with two unpaired electrons lay lowest in PBEsol, but had some of its charge in a band. So the one that was kept, with no unpaired electrons, may be an excited state, and that charge more stable than it seems.", "The closed shell at a charge of +1 came out unstable beside a stable open one, from whose structure it wasn't started. So a lower form or spin of it may have been missed, and its energy and levels aren't settled. That charge may be the lowest in mid-gap, so the energy there isn't settled.", "These numbers aren't settled, and are only for information. The charges that came out stable are +2 and −1. With the Fermi level at the valence-band top, the formation energy came out at 0.48 eV at a charge of +1. Counted from the valence-band top, the runs put the level (+2/−1) at 1.27 eV. In mid-gap the formation energy came out at 1.17 eV.", "With the Fermi level at the valence-band top, the formation energy is 2.02 eV at a charge of 0. By these runs that charge is never stable.", "O₂ is taken as no richer than at 1000 K and 1 bar, and all else is at 0 K. With the Fermi level less than 0.50 eV above the valence-band top, or less than 0.48 eV below the conduction-band bottom, its energy is below zero, so it would form until it had pushed the Fermi level back.", "Its structure at a charge of +1 isn't described here, and may differ by bonds that are broken or made. Each charge's spin was chosen at a k-point that splits degenerate levels, and in PBEsol unless another came close there, so a higher one may be the true one. Only the nearest neighbours are listed, so longer bonds may be left out. In such a compound of Mo and Nb, HSE06's gap may be too wide as well as too narrow, and the levels' depths err with it. The edges' error also passes into the formation energies of charged states, and of those with a shallow or localised carrier."]}, "run_times": {"this_property": ["Our DFT code, r²SCAN single point (11 atoms, 60 k-points): 9 s on 4 vCPUs (AMD EPYC).", "Our DFT code, HSE06 single point with band energies (11 atoms, 60 k-points, bands at 4 k-points): 82 s on 16 vCPUs (AMD EPYC).", "Our DFT code, r²SCAN single point with band energies (11 atoms, 128 k-points, bands at 4 k-points): 18 s on 4 vCPUs (AMD EPYC).", "Our DFT code, r²SCAN DFPT Γ-point phonons, permittivity and Born charges with their ground state (11 atoms, 112 k-points, further k-points of its own for the field's response): 43 s on 16 vCPUs (AMD EPYC).", "pydefect, finite-size charge corrections, 32 runs: 2 to 5 s each on 4 vCPUs (AMD EPYC), summing to 1.7 min.", "Our DFT code, r²SCAN single point, 7 runs (88 atoms, 1 k-point): from 46 s to 2.8 min (spin-polarised, charged cell) on 4 vCPUs (Intel Xeon), summing to 11 min.", "Our DFT code, r²SCAN single point with band energies (11 atoms, 128 k-points, bands at 18 k-points): 39 s on 4 vCPUs (Intel Xeon).", "Its runs, timed or not, include those on the perfect crystal, and any on an element, but not those behind its hull of competing phases."]}}